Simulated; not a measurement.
{"formula": "BaTlBi", "space_group": "P3m1", "property": "effective masses", "method": {"name": "r²SCAN+rVV10 without spin–orbit coupling or phonons, as the bare bands' conductivity masses, averaged over each edge's carriers at 300 K", "program": "The DFT code and BoltzTraP2 26.3.1", "known_error": "In our tests on two lead chalcogenides, of whose gaps spin–orbit coupling takes much, masses without it were about four times the measured ones or more."}, "notes": ["A carrier's mass is the harmonic mean over directions.", "The distance to the next band is the least at one k-point, among the states within 0.1 eV of the edge.", "Coordinates of k are in the reciprocal axes of the conventional cell.", "The remaining notes are on the crystal's structure and ground state.", "The ground state's two gaps alone don't show whether spin–orbit coupling has inverted the bands.", "Without spin–orbit coupling, the gap in r²SCAN+rVV10 of a compound of Pb, Bi or Po can be far wider than the real one, as it is in PbTe and Bi₂Te₃.", "With spin–orbit coupling a gap in r²SCAN+rVV10 is usually too narrow, unless the bands are inverted, so it needn't be nearer the real one than the gap without."], "caution": "Some of these results are doubtful; see the notes after them.", "values": {"electron_mass_mₑ": 0.24, "electron_masses_by_direction_mₑ": {"in the ab plane": 0.19, "along c": 0.57}, "electron_density_of_states_mass_mₑ": 1.3, "effective_density_of_conduction_states_at_300_K_per_cm3": 3.5e+19, "conduction_bottom_at": "near k = (0.09, 0.09, 0.5)", "distance_to_the_next_conduction_band_eV": 0.6, "hole_mass_mₑ": 0.36, "hole_masses_by_direction_mₑ": {"in the ab plane": 0.39, "along c": 0.32}, "hole_density_of_states_mass_mₑ": 1.7, "effective_density_of_valence_states_at_300_K_per_cm3": 5.3e+19, "valence_top_at": "near k = (0.23, 0, 0.18)", "distance_to_the_next_valence_band_eV": 0.82}, "structure": {"cell": {"a": 5.002, "c": 5.181}, "sites": [["Ba", "1a", 0, 0, 0], ["Tl", "1b", "1/3", "2/3", 0.3619], ["Bi", "1c", "2/3", "1/3", 0.6076]], "relaxed_in": "r²SCAN+rVV10", "starting_structure": "a calculated one from the Open Quantum Materials Database"}, "ground_state": {"method": "r²SCAN+rVV10", "program": "dft", "energy_above_hull_meV_per_atom": 0, "magnetic_order": "none"}, "notes_on_the_results": {"notes": ["Spin–orbit coupling, which is left out, takes much of HSE06's gap, so the real masses may be far from these, and even several times lighter.", "Spin–orbit coupling may invert these bands, which would make these masses false."]}, "run_times": {"this_property": ["r²SCAN+rVV10 single point with band energies, 7 runs (3 atoms, 180 k-points): from 9 s (bands at 265 k-points) to 36 s (bands at 320 k-points) on 4 vCPUs, summing to 2.0 min.", "BoltzTraP2, band interpolation and Boltzmann transport (3 atoms, 3 bands, 825 irreducible k-points): 35 s on 4 vCPUs (Intel Xeon).", "Together these used 10 vCPU-minutes."]}}